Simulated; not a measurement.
{"formula": "U3O8", "space_group": "Ama2", "property": "electric field gradients and quadrupole couplings", "method": {"name": "r²SCAN+U (U = 1 eV on uranium)", "program": "dft", "known_error": "In our tests on 74 crystals, none a known magnet or with a U, 83 quadrupole couplings lay typically 10% from the measured ones, but small ones can be far off, and in four salts with nearly degenerate d orbitals Fe's Mössbauer splittings were mostly 1.6 to 3 times too large."}, "notes": ["The gradients are for atoms at rest. Vzz is the tensor's principal value of largest size. A coupling is the size of eQVzz/h, for the isotope's tabulated quadrupole moment Q (Stone, IAEA, INDC(NDS)-0833, 2021). A site's number counts its element's sites in the structure's order.", "Spin–orbit coupling is left out, which can move the gradients at and beside U. In our tests it moved some heavy elements' by next to nothing, and Bi's in Bi₂Se₃ by over half.", "The gradients are those of the magnetic state, whose order, uneven filling of the orbitals or slight distortion can give a site a gradient or an asymmetry that the structure's symmetry forbids. Where it makes a site's atoms differ, the largest is given. An NQR line leaves out the hyperfine field of that order, which would split it.", "The remaining notes are on the crystal's structure and ground state.", "The ground state's moments on uranium are the spins alone, without the orbital moments that spin–orbit coupling brings. The real moments on uranium, and their order, may be quite different, or they may vanish.", "In our tests on UO₂, CeO₂ and CeF₃, the gap in r²SCAN+U was about 1 to 3 eV too narrow (against the measured gaps in Chen and Kaltsoyannis, J. Phys. Chem. C 126, 11426, 2022; Lukens et al., Chemical Science, 2023; and Itoh et al., Journal of Luminescence, 2009).", "With spin–orbit coupling a gap in r²SCAN+U is usually too narrow, so it needn't be nearer the real one than the gap without.", "r²SCAN+U can choose the wrong magnetic order, or give one to a crystal that really has none.", "With a U, an order of the f orbitals can distort a crystal far more than it really does."], "caution": "The crystal's structure or ground state is in some doubt; see the notes after the results.", "values": {"sites": {"U1": {"Vzz_1e21_V_per_m2": null}, "U2": {"Vzz_1e21_V_per_m2": null}, "U3": {"Vzz_1e21_V_per_m2": null}, "O1": {"Vzz_1e21_V_per_m2": 2.98, "asymmetry": 0.23, "Vzz_axis": "along a (towards a neighbouring U)", "isotope": "17O", "quadrupole_coupling_size_MHz": 1.85, "highest_NQR_line_MHz": 0.548}, "O2": {"Vzz_1e21_V_per_m2": -1.79, "asymmetry": 0.79, "Vzz_axis": "along a", "isotope": "17O", "quadrupole_coupling_size_MHz": 1.11, "highest_NQR_line_MHz": 0.303}, "O3": {"Vzz_1e21_V_per_m2": -1.57, "asymmetry": 0.69, "Vzz_axis": "along a", "isotope": "17O", "quadrupole_coupling_size_MHz": 0.973, "highest_NQR_line_MHz": 0.271}, "O4": {"Vzz_1e21_V_per_m2": -1.83, "asymmetry": 0.59, "Vzz_axis": "along a", "isotope": "17O", "quadrupole_coupling_size_MHz": 1.13, "highest_NQR_line_MHz": 0.321}, "O5": {"Vzz_1e21_V_per_m2": -2.03, "asymmetry": 0.39, "Vzz_axis": "along a", "isotope": "17O", "quadrupole_coupling_size_MHz": 1.26, "highest_NQR_line_MHz": 0.366}, "O6": {"Vzz_1e21_V_per_m2": -2.16, "asymmetry": 0.55, "Vzz_axis": "along a", "isotope": "17O", "quadrupole_coupling_size_MHz": 1.33, "highest_NQR_line_MHz": 0.38}, "O7": {"Vzz_1e21_V_per_m2": 3.91, "asymmetry": 0.34, "Vzz_axis": "along a (towards a neighbouring U)", "isotope": "17O", "quadrupole_coupling_size_MHz": 2.42, "highest_NQR_line_MHz": 0.711}}}, "structure": {"cell": {"a": 8.316, "b": 12.002, "c": 6.736}, "sites": [["U", "4b", 0.25, 0.0002, 0], ["U", "4b", 0.25, 0.1719, 0.4707], ["U", "4b", 0.25, 0.3251, 0.9667], ["O", "4a", 0, 0, 0.0057], ["O", "4b", 0.25, 0.0018, 0.3836], ["O", "4b", 0.25, 0.1304, 0.7692], ["O", "4b", 0.25, 0.1712, 0.1525], ["O", "4b", 0.25, 0.3307, 0.6389], ["O", "4b", 0.25, 0.3808, 0.2602], ["O", "8c", 0.016, 0.3219, 0.9625]], "relaxed_in": "r²SCAN+U (U = 1 eV on uranium)", "starting_structure": "a calculated one from the Materials Project"}, "ground_state": {"method": "r²SCAN+U", "program": "dft", "energy_above_hull_meV_per_atom": 0, "magnetic_order": "ferrimagnetic", "kind_of_order_is_decided_in_this_method": false}, "notes_on_the_results": {"notes": ["In 10²¹ V/m², Vzz comes out as +31.6 (asymmetry 0.60) at U1, −50.9 (asymmetry 0.64) at U2 and −51.8 (asymmetry 0.13) at U3. That isn't given as a value, since the f shell may be partly filled, and this calculation can't be relied on for which of its orbitals are filled.", "By Löwdin's projections, O1's p orbital along the axis of Vzz holds 1.47 electrons, and the two across it 1.62 each on average; O6's p orbital along the axis of Vzz holds 1.64 electrons, and the two across it 1.55 each on average; O7's p orbital along the axis of Vzz holds 1.45 electrons, and the two across it 1.60 each on average. These counts move charge from anions to cations, so they compare only between sites with like neighbours, and to about 0.03 electron. In our tests an imbalance of under 0.2 electron followed the gradient poorly.", "The remaining notes are on the crystal's structure and ground state.", "The crystal's relaxation began in space group P-62m with 11 atoms in the primitive cell, and didn't keep that symmetry.", "Its opposed U moments are equal, as in an antiferromagnet, and it counts as ferrimagnetic only because no symmetry relates their sites.", "Against the structure on which the magnetic orders were first compared, the lowest one's relaxation strains the crystal by up to 1.7% and shifts atoms by up to 0.14 Å.", "The electrons with a U may settle in several states, and this is the lowest that a search found in this cell."]}, "run_times": {"this_property": ["r²SCAN+U single point with electric field gradients (22 atoms, 144 k-points, spin-polarised): 2.0 min on 16 vCPUs (AMD EPYC).", "r²SCAN+U single point (22 atoms, 144 k-points, spin-polarised): 2.0 min on 16 vCPUs (AMD EPYC).", "Together these used 63 vCPU-minutes."]}}